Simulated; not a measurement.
{"material": "YInO₃/BaTiO₃ on LaScO₃(001)", "family": "junctions of perovskite oxides", "design": {"substrate": "LaScO3", "face": "001", "first": "YInO3", "second": "BaTiO3"}, "junction": "YInO₃/BaTiO₃ on LaScO₃(001)", "structure": "perovskite", "substrate": "LaScO₃", "face": "(001)", "method": {"program": "dft", "version": "0.2.0 for most permittivities and relaxations of superlattices", "settings": "PAW at 520 eV. Each layer is relaxed in r²SCAN as a strained bulk crystal. Its band edges are those of a dielectric-dependent hybrid, which is PBE0 with its share of exact exchange set once to the inverse of the layer's electronic permittivity in r²SCAN. r²SCAN adds the shifts from a finer k-mesh and from spin–orbit coupling. The potentials at the atoms of an r²SCAN superlattice line up the two layers, whose middles are held while the interfaces relax, and the barriers are the mean of its two interfaces'."}, "check_against_measurements": {"summary": "The barrier for holes was compared with five measured junctions (Schafranek et al., 2011; Treske et al., 2015; Baniecki et al., 2017; Kim et al., 2019; Hoffmann et al., 2026), which are too few for a verdict. Two of the five are photoemission values that their authors think 0.3 and 0.4 eV too small, and two more junctions were left out since laboratories disagree. Its mean error was 0.58 eV in a value, more than the measured values' mean size of 0.34 eV, and 0.43 eV in a change between two junctions, which beats predicting no change (0.73 eV) only through one of the five. Two barriers calculated as 1.1 eV were measured as 0.16 and 0.30 eV, and one calculated as −0.54 eV as 0.15 eV. HSE06, which hadn't been chosen beforehand, did better on the same five, with 0.37 eV in a value and 0.16 eV in a change. The barrier for electrons did worse than predicting no change, with a mean error of 1.2 eV on six junctions, whose values were derived from valence offsets and gaps, or from tunnelling fits that their authors call underestimates (Kim et al., 2017 and 2019; Cho et al., 2021). Alloys and the gaps are unchecked.", "properties": {"barrier for holes": {"bar": "missed, with too few cases, an error in a change of 0.43 eV, against a bar of 0.35 and 0.73 for predicting no change, and an error in a value of 0.58 eV, against a bar of 0.17", "least_change_taken_as_resolved": "0.75 eV"}}, "failed": {"barrier for electrons": "an error in a change of 0.83 eV, against a bar of 0.13 and 0.27 for predicting no change"}}, "warnings": "An alloy is one small ordered cell, the interfaces are undoped, and the atoms don't vibrate. Whether a layer could be grown, or would relax its strain, separate or take another structure, is untested. Each bulk layer keeps a centre of inversion, so a ferroelectric is calculated unpolarised. The superlattice's free planes can polarise. In five junctions with a titanate, barring their moves in the plane changed the r²SCAN line-up by up to 0.05 eV. Relaxed in the DFT code's r²SCAN, eleven alloys' lattice constants lay from 0.1% below to 0.8% above the interpolated ones, so an alloy's strains can be out by that much. Two B cations in equal amounts are in rock-salt order, whose gap may be far from a random alloy's. The layers share an AO plane at one interface and a BO₂ plane at the other, and the barriers are the mean of the two. Those planes leave no charge even where the cations' valences differ, so any electron gas is left out.", "definitions": "The barrier for electrons is the second layer's conduction edge less the first's, and that for holes is the first's valence edge less the second's. Of the four methods, the last is the result, and the only one that the check against measurements speaks of. The substrate only sets the lattice in the plane. Strain is positive under tension, against a lattice that in an alloy is interpolated linearly between calculated ones.", "barriers_from_the_first_layer_into_the_second_eV": {"r²SCAN": {"electrons": -1.459, "holes": 0.217}, "HSE06": {"electrons": -1.281, "holes": 0.254}, "dielectric-dependent hybrid": {"electrons": -1.479, "holes": -0.15}, "that hybrid with spin–orbit coupling": {"electrons": -1.484, "holes": -0.152}}, "calculated_alignment": "straddling (type I)", "layers": [{"material": "YInO₃", "is_an_ordered_model_of_an_alloy": false, "strains_along_the_cell_vectors_in_the_plane_percent": [1.0, 1.0], "principal_strains_in_the_plane_percent": [1.0, 1.0], "strain_along_the_growth_percent": -0.69, "mean_bonds_A": {"In–O": 2.172}, "mean_B_O_B_angles_degrees": {"in the plane": 138.9, "across the plane": 131.3}, "electronic_permittivity_r2scan": 4.26, "share_of_exact_exchange": 0.235, "orbitals_of_the_edges_r2scan": {"valence": {"O 2p": 0.948, "In 4d": 0.05}, "conduction": {"O 2s": 0.263, "O 2p": 0.138, "In 5s": 0.338, "Y 4s": 0.01, "Y 5s": 0.247}}, "gap_eV": {"r²SCAN": 3.316, "HSE06": 4.152, "dielectric-dependent hybrid": 4.737, "that hybrid with spin–orbit coupling": 4.737}, "structure_before_relaxing_A": {"symbols": ["O", "O", "O", "O", "O", "O", "O", "O", "O", "O", "O", "O", "In", "In", "In", "In", "Y", "Y", "Y", "Y"], "cell": [[5.733, 0.0, 0.0], [0.0, 5.733, 0.0], [0.0, 0.0, 7.97902]], "positions": [[1.289925, 1.576575, -0.199477], [4.156425, 1.289925, 0.199477], [1.576575, 4.443075, -0.199477], [4.443075, 4.156425, 0.199477], [0.286647, 0.0, 1.994755], [2.579853, 2.8665, 1.994755], [1.289925, 1.576575, 4.188987], [4.156425, 1.289925, 3.790032], [1.576575, 4.443075, 4.188987], [4.443075, 4.156425, 3.790032], [-0.286647, 0.0, 5.984265], [3.153147, 2.8665, 5.984265], [0.0, 0.0, 0.0], [2.8665, 2.8665, 0.0], [0.0, 0.0, 3.98951], [2.8665, 2.8665, 3.98951], [2.8665, 0.0, 1.994755], [0.0, 2.8665, 1.994755], [2.8665, 0.0, 5.984265], [0.0, 2.8665, 5.984265]]}, "structure_after_relaxing_A": {"symbols": ["O", "O", "O", "O", "O", "O", "O", "O", "O", "O", "O", "O", "In", "In", "In", "In", "Y", "Y", "Y", "Y"], "cell": [[5.733, 0.0, 0.0], [0.0, 5.733, 0.0], [0.0, 0.0, 7.971297]], "positions": [[1.06965, 1.796648, 7.413094], [3.93615, 1.069852, 0.558203], [1.79685, 4.663148, 7.413094], [4.66335, 3.936352, 0.558203], [0.806866, 0.402819, 1.992824], [2.059634, 3.269319, 1.992824], [1.06965, 1.796648, 4.543852], [3.93615, 1.069852, 3.427445], [1.79685, 4.663148, 4.543852], [4.66335, 3.936352, 3.427445], [4.926134, -0.402819, 5.978473], [3.673366, 2.463681, 5.978473], [0.0, -0.0, -0.0], [2.8665, 2.8665, -0.0], [0.0, -0.0, 3.985649], [2.8665, 2.8665, 3.985649], [2.942928, -0.32776, 1.992824], [-0.076428, 2.53874, 1.992824], [2.790072, 0.32776, 5.978473], [0.076428, 3.19426, 5.978473]]}}, {"material": "BaTiO₃", "is_an_ordered_model_of_an_alloy": false, "strains_along_the_cell_vectors_in_the_plane_percent": [1.49, 1.49], "principal_strains_in_the_plane_percent": [1.49, 1.49], "strain_along_the_growth_percent": -1.02, "mean_bonds_A": {"Ti–O": 2.01}, "mean_B_O_B_angles_degrees": {"in the plane": 180.0, "across the plane": 180.0}, "electronic_permittivity_r2scan": 6.07, "share_of_exact_exchange": 0.165, "orbitals_of_the_edges_r2scan": {"valence": {"O 2p": 0.999}, "conduction": {"Ti 3d": 1.0}}, "gap_eV": {"r²SCAN": 2.074, "HSE06": 3.125, "dielectric-dependent hybrid": 3.108, "that hybrid with spin–orbit coupling": 3.1}, "structure_before_relaxing_A": {"symbols": ["O", "O", "O", "O", "O", "O", "O", "O", "O", "O", "O", "O", "Ti", "Ti", "Ti", "Ti", "Ba", "Ba", "Ba", "Ba"], "cell": [[5.733, 0.0, 0.0], [0.0, 5.733, 0.0], [0.0, 0.0, 7.917569]], "positions": [[1.289925, 1.576575, -0.197961], [4.156425, 1.289925, 0.197961], [1.576575, 4.443075, -0.197961], [4.443075, 4.156425, 0.197961], [0.286618, 0.0, 1.979392], [2.579882, 2.8665, 1.979392], [1.289925, 1.576575, 4.156746], [4.156425, 1.289925, 3.760823], [1.576575, 4.443075, 4.156746], [4.443075, 4.156425, 3.760823], [-0.286618, 0.0, 5.938176], [3.153118, 2.8665, 5.938176], [0.0, 0.0, 0.0], [2.8665, 2.8665, 0.0], [0.0, 0.0, 3.958784], [2.8665, 2.8665, 3.958784], [2.8665, 0.0, 1.979392], [0.0, 2.8665, 1.979392], [2.8665, 0.0, 5.938176], [0.0, 2.8665, 5.938176]]}, "structure_after_relaxing_A": {"symbols": ["O", "O", "O", "O", "O", "O", "O", "O", "O", "O", "O", "O", "Ti", "Ti", "Ti", "Ti", "Ba", "Ba", "Ba", "Ba"], "cell": [[5.733, 0.0, 0.0], [0.0, 5.733, 0.0], [0.0, 0.0, 7.906495]], "positions": [[1.433341, 1.433283, 7.906348], [4.299841, 1.433217, 0.000146], [1.433159, 4.299783, 7.906348], [4.299659, 4.299717, 0.000146], [0.000223, -2e-05, 1.976624], [2.866277, 2.86648, 1.976624], [1.433341, 1.433283, 3.953394], [4.299841, 1.433217, 3.953101], [1.433159, 4.299783, 3.953394], [4.299659, 4.299717, 3.953101], [5.732777, 2e-05, 5.929871], [2.866723, 2.86652, 5.929871], [0.0, 0.0, 0.0], [2.8665, 2.8665, 0.0], [-0.0, 0.0, 3.953247], [2.8665, 2.8665, 3.953247], [2.866505, -1e-05, 1.976624], [-5e-06, 2.86649, 1.976624], [2.866495, 1e-05, 5.929871], [5e-06, 2.86651, 5.929871]]}}], "superlattice": {"thicknesses_A": {"BaTiO₃": 21.7, "YInO₃": 25.9}, "atoms_held": [1, 3, 6, 8, 11, 14, 17, 20, 23, 26, 29, 31, 34, 36, 39, 42, 45, 48, 51, 53, 56, 59, 63, 66, 70, 73, 76, 79, 82, 85, 89, 92, 95, 98, 102, 105, 108, 111, 115, 118], "structure_before_relaxing_A": {"symbols": ["O", "O", "O", "O", "O", "O", "O", "O", "O", "O", "O", "O", "O", "O", "O", "O", "O", "O", "O", "O", "O", "O", "O", "O", "O", "O", "O", "O", "O", "O", "O", "O", "O", "Ti", "Ti", "Ti", "Ti", "Ti", "Ti", "Ti", "Ti", "Ti", "Ti", "Ti", "Ba", "Ba", "Ba", "Ba", "Ba", "Ba", "Ba", "Ba", "Ba", "Ba", "Ba", "O", "O", "O", "O", "O", "O", "O", "O", "O", "O", "O", "O", "O", "O", "O", "O", "O", "O", "O", "O", "O", "O", "O", "O", "O", "O", "O", "O", "O", "O", "O", "O", "O", "O", "O", "O", "O", "O", "O", "In", "In", "In", "In", "In", "In", "In", "In", "In", "In", "In", "In", "In", "Y", "Y", "Y", "Y", "Y", "Y", "Y", "Y", "Y", "Y", "Y", "Y", "Y"], "cell": [[5.733, 0.0, 0.0], [0.0, 5.733, 0.0], [0.0, 0.0, 47.649576]], "positions": [[1.433341, 1.433283, 47.64943], [1.433341, 1.433283, 7.906348], [1.433341, 1.433283, 15.812843], [4.299841, 1.433217, 7.906641], [4.299841, 1.433217, 15.813136], [1.433159, 4.299783, 47.64943], [1.433159, 4.299783, 7.906348], [1.433159, 4.299783, 15.812843], [4.299659, 4.299717, 7.906641], [4.299659, 4.299717, 15.813136], [0.000223, 5.73298, 1.976624], [0.000223, 5.73298, 9.883119], [0.000223, 5.73298, 17.789614], [2.866277, 2.86648, 1.976624], [2.866277, 2.86648, 9.883119], [2.866277, 2.86648, 17.789614], [1.433341, 1.433283, 3.953394], [1.433341, 1.433283, 11.859889], [1.433341, 1.433283, 19.766384], [4.299841, 1.433217, 3.953101], [4.299841, 1.433217, 11.859596], [4.299841, 1.433217, 19.766091], [1.433159, 4.299783, 3.953394], [1.433159, 4.299783, 11.859889], [1.433159, 4.299783, 19.766384], [4.299659, 4.299717, 3.953101], [4.299659, 4.299717, 11.859596], [4.299659, 4.299717, 19.766091], [5.732777, 2e-05, 5.929871], [5.732777, 2e-05, 13.836366], [2.866723, 2.86652, 5.929871], [2.866723, 2.86652, 13.836366], [2.866723, 2.86652, 21.742861], [-0.0, -0.0, 0.0], [-0.0, -0.0, 7.906495], [-0.0, -0.0, 15.81299], [2.8665, 2.8665, 7.906495], [2.8665, 2.8665, 15.81299], [-0.0, -0.0, 3.953247], [-0.0, -0.0, 11.859742], [-0.0, -0.0, 19.766237], [2.8665, 2.8665, 3.953247], [2.8665, 2.8665, 11.859742], [2.8665, 2.8665, 19.766237], [2.866505, 5.73299, 1.976624], [2.866505, 5.73299, 9.883119], [2.866505, 5.73299, 17.789614], [5.732995, 2.86649, 1.976624], [5.732995, 2.86649, 9.883119], [5.732995, 2.86649, 17.789614], [2.866495, 1e-05, 5.929871], [2.866495, 1e-05, 13.836366], [5e-06, 2.86651, 5.929871], [5e-06, 2.86651, 13.836366], [5e-06, 2.86651, 21.742861], [1.06965, 1.796648, 23.177482], [1.06965, 1.796648, 31.148779], [1.06965, 1.796648, 39.120076], [3.93615, 1.069852, 24.293888], [3.93615, 1.069852, 32.265185], [3.93615, 1.069852, 40.236482], [3.93615, 1.069852, 0.558203], [1.79685, 4.663148, 23.177482], [1.79685, 4.663148, 31.148779], [1.79685, 4.663148, 39.120076], [4.66335, 3.936352, 24.293888], [4.66335, 3.936352, 32.265185], [4.66335, 3.936352, 40.236482], [4.66335, 3.936352, 0.558203], [0.806866, 0.402819, 25.728509], [0.806866, 0.402819, 33.699806], [0.806866, 0.402819, 41.671103], [2.059634, 3.269319, 25.728509], [2.059634, 3.269319, 33.699806], [2.059634, 3.269319, 41.671103], [1.06965, 1.796648, 28.279537], [1.06965, 1.796648, 36.250834], [1.06965, 1.796648, 44.222131], [3.93615, 1.069852, 27.16313], [3.93615, 1.069852, 35.134427], [3.93615, 1.069852, 43.105724], [1.79685, 4.663148, 28.279537], [1.79685, 4.663148, 36.250834], [1.79685, 4.663148, 44.222131], [4.66335, 3.936352, 27.16313], [4.66335, 3.936352, 35.134427], [4.66335, 3.936352, 43.105724], [4.926134, 5.330181, 21.742861], [4.926134, 5.330181, 29.714158], [4.926134, 5.330181, 37.685455], [4.926134, 5.330181, 45.656752], [3.673366, 2.463681, 29.714158], [3.673366, 2.463681, 37.685455], [3.673366, 2.463681, 45.656752], [-0.0, -0.0, 23.735685], [-0.0, -0.0, 31.706982], [-0.0, -0.0, 39.678279], [2.8665, 2.8665, 23.735685], [2.8665, 2.8665, 31.706982], [2.8665, 2.8665, 39.678279], [2.8665, 2.8665, -0.0], [-0.0, -0.0, 27.721334], [-0.0, -0.0, 35.692631], [-0.0, -0.0, 43.663928], [2.8665, 2.8665, 27.721334], [2.8665, 2.8665, 35.692631], [2.8665, 2.8665, 43.663928], [2.942928, 5.40524, 25.728509], [2.942928, 5.40524, 33.699806], [2.942928, 5.40524, 41.671103], [5.656572, 2.53874, 25.728509], [5.656572, 2.53874, 33.699806], [5.656572, 2.53874, 41.671103], [2.790072, 0.32776, 21.742861], [2.790072, 0.32776, 29.714158], [2.790072, 0.32776, 37.685455], [2.790072, 0.32776, 45.656752], [0.076428, 3.19426, 29.714158], [0.076428, 3.19426, 37.685455], [0.076428, 3.19426, 45.656752]]}, "structure_after_relaxing_A": {"symbols": ["O", "O", "O", "O", "O", "O", "O", "O", "O", "O", "O", "O", "O", "O", "O", "O", "O", "O", "O", "O", "O", "O", "O", "O", "O", "O", "O", "O", "O", "O", "O", "O", "O", "Ti", "Ti", "Ti", "Ti", "Ti", "Ti", "Ti", "Ti", "Ti", "Ti", "Ti", "Ba", "Ba", "Ba", "Ba", "Ba", "Ba", "Ba", "Ba", "Ba", "Ba", "Ba", "O", "O", "O", "O", "O", "O", "O", "O", "O", "O", "O", "O", "O", "O", "O", "O", "O", "O", "O", "O", "O", "O", "O", "O", "O", "O", "O", "O", "O", "O", "O", "O", "O", "O", "O", "O", "O", "O", "O", "In", "In", "In", "In", "In", "In", "In", "In", "In", "In", "In", "In", "In", "Y", "Y", "Y", "Y", "Y", "Y", "Y", "Y", "Y", "Y", "Y", "Y", "Y"], "cell": [[5.733, 0.0, 0.0], [0.0, 5.733, 0.0], [0.0, 0.0, 47.649576]], "positions": [[1.138065, 1.558968, 47.181995], [1.433341, 1.433283, 7.906348], [1.38755, 1.369148, 15.806127], [4.299841, 1.433217, 7.906641], [4.332771, 1.359814, 15.831715], [1.606648, 4.574072, 47.076251], [1.433159, 4.299783, 7.906348], [1.462129, 4.230547, 15.805203], [4.299659, 4.299717, 7.906641], [4.254374, 4.221883, 15.841029], [0.096764, 5.718341, 1.928971], [0.000223, 5.73298, 9.883119], [0.03902, 5.677611, 17.79284], [2.734261, 2.86307, 2.042236], [2.866277, 2.86648, 9.883119], [2.797087, 2.796834, 17.793999], [1.380132, 1.347976, 3.994426], [1.433341, 1.433283, 11.859889], [1.460973, 1.21601, 19.958338], [4.239443, 1.443003, 3.924949], [4.299841, 1.433217, 11.859596], [4.351489, 1.37681, 19.67112], [1.348393, 4.300416, 3.995941], [1.433159, 4.299783, 11.859889], [1.435564, 4.196568, 19.844543], [4.234326, 4.246641, 3.932261], [4.299659, 4.299717, 11.859596], [4.183513, 4.291985, 19.716342], [5.69621, -0.0118, 5.945669], [5.732777, 2e-05, 13.836366], [2.855583, 2.854571, 5.945802], [2.866723, 2.86652, 13.836366], [3.043951, 2.584281, 21.623492], [-0.138913, 0.014797, -0.107218], [0.0, 0.0, 7.906495], [-0.000908, 0.135708, 15.819704], [2.8665, 2.8665, 7.906495], [2.850564, 2.999462, 15.817186], [0.14041, -0.03522, 3.945134], [0.0, 0.0, 11.859742], [-0.023032, 0.116333, 19.782068], [2.996843, 2.838741, 3.94898], [2.8665, 2.8665, 11.859742], [2.871053, 3.025364, 19.766964], [2.866243, 5.675578, 2.022591], [2.866505, 5.73299, 9.883119], [2.848774, 5.783245, 17.786597], [5.766508, 2.798102, 2.007505], [5.732995, 2.86649, 9.883119], [5.721389, 2.914782, 17.781263], [2.89264, -0.013129, 5.955199], [2.866495, 1e-05, 13.836366], [0.021403, 2.850927, 5.955544], [5e-06, 2.86651, 13.836366], [0.010491, 2.972522, 21.726367], [1.034422, 1.900485, 23.663119], [1.06965, 1.796648, 31.148779], [1.008779, 1.846259, 39.16467], [3.947232, 1.057742, 23.91875], [3.93615, 1.069852, 32.265185], [3.862367, 1.054288, 40.139923], [4.083193, 1.048876, 0.066267], [2.007187, 4.816284, 23.199805], [1.79685, 4.663148, 31.148779], [1.742923, 4.655005, 39.090042], [4.668689, 4.018202, 24.334675], [4.66335, 3.936352, 32.265185], [4.590981, 4.008113, 40.342605], [4.70896, 4.044092, 0.049243], [0.884751, 0.352044, 25.78919], [0.806866, 0.402819, 33.699806], [0.837664, 0.443746, 41.635375], [2.18001, 3.370057, 25.78791], [2.059634, 3.269319, 33.699806], [2.082735, 3.292544, 41.671277], [1.190653, 1.783946, 28.284415], [1.06965, 1.796648, 36.250834], [1.19131, 1.794673, 44.31634], [4.090899, 1.165009, 26.942698], [3.93615, 1.069852, 35.134427], [4.088916, 1.15945, 42.967141], [1.83418, 4.643804, 28.367775], [1.79685, 4.663148, 36.250834], [2.009767, 4.797039, 44.085639], [4.818769, 3.9164, 27.253109], [4.66335, 3.936352, 35.134427], [4.873959, 3.878989, 43.282785], [5.289449, 5.667094, 21.667939], [4.935062, 5.360292, 29.711153], [4.926134, 5.330181, 37.685455], [5.09064, 5.475077, 45.628508], [3.731531, 2.453289, 29.715457], [3.673366, 2.463681, 37.685455], [3.630296, 2.513009, 45.578221], [0.155956, -0.020979, 23.787295], [0.0, 0.0, 31.706982], [-0.025384, 0.020531, 39.670278], [2.864591, 2.912269, 23.793608], [2.8665, 2.8665, 31.706982], [2.851079, 2.889432, 39.66982], [2.891992, 2.92179, -0.101385], [0.059859, 0.019162, 27.739754], [0.0, 0.0, 35.692631], [0.098547, 0.042256, 43.631576], [2.979736, 2.911957, 27.736783], [2.8665, 2.8665, 35.692631], [2.914538, 2.891242, 43.616321], [3.036522, 5.482217, 25.584226], [2.942928, 5.40524, 33.699806], [2.947759, 5.451671, 41.676509], [5.805252, 2.552689, 25.744972], [5.656572, 2.53874, 33.699806], [5.670235, 2.567359, 41.661658], [3.074205, 0.337336, 21.721767], [2.785968, 0.342303, 29.758989], [2.790072, 0.32776, 37.685455], [2.770002, 0.365686, 45.705867], [0.139179, 3.223019, 29.664828], [0.076428, 3.19426, 37.685455], [0.020164, 3.217677, 45.645211]]}}, "run_times": ["r²SCAN relaxation of a strained layer in the DFT code, 4 runs (20 atoms): 23 to 148 s each on 16 vCPUs (AMD EPYC, Intel Xeon).", "r²SCAN bands and permittivity of a strained layer in the DFT code, 2 runs (20 atoms): 71 to 93 s each on 16 vCPUs (AMD EPYC, Intel Xeon).", "r²SCAN, HSE06, dielectric-dependent hybrid and spin–orbit levels of a strained layer in the DFT code, 2 runs (20 atoms): 179 to 198 s each on 16 vCPUs (AMD EPYC).", "r²SCAN relaxation of the superlattice (120 atoms): 307 s on 16 vCPUs (AMD EPYC)."]}